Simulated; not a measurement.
{"formula": "Cs5AgI4", "space_group": "I4/mmm", "property": "band gap", "method": {"name": "HSE06, without phonons or spin–orbit coupling, but for the values that name the coupling", "program": "dft", "known_error": "In our tests on 80 compounds of Cu or Ag, HSE06 missed the measured gap by 0.35 eV on average, and was usually too narrow."}, "notes": ["The change that spin–orbit coupling makes to the gap is from HSE06 made self-consistent with it.", "Coordinates of k are in the reciprocal axes of the conventional cell."], "structure": {"cell": {"a": 5.408, "c": 38.193}, "sites": [["Cs", "2a", 0, 0, 0], ["Cs", "4e", 0, 0, 0.2001], ["Cs", "4e", 0, 0, 0.4013], ["Ag", "2b", 0, 0, 0.5], ["I", "4e", 0, 0, 0.0999], ["I", "4e", 0, 0, 0.3007]], "relaxed_in": "r²SCAN+rVV10", "starting_structure": "a calculated one from the Alexandria database"}, "values": {"band_gap_eV": 2.1, "gap_type": "direct", "valence_top_at": "zone-boundary point k = (0.5, 0, 0.5)", "conduction_bottom_at": "zone-boundary point k = (0.5, 0, 0.5)", "least_direct_gap_eV": 2.1, "band_gap_with_spin_orbit_eV": 2.09, "least_direct_gap_with_spin_orbit_eV": 2.09}, "ground_state": {"method": "r²SCAN+rVV10", "program": "dft", "energy_above_hull_meV_per_atom": 83, "band_gap_eV": 1.88, "band_gap_with_spin_orbit_eV": 1.88, "magnetic_order": "none"}, "run_times": {"this_property": ["HSE06 single point with band energies, 2 runs (10 atoms): 6 s (9 k-points, bands at 1 k-point) and 13 s (25 k-points, bands at 4 k-points) on 16 vCPUs (AMD EPYC).", "HSE06+SOC single point with band energies (10 atoms, 9 k-points, bands at 1 k-point): 53 s on 32 vCPUs (Intel Xeon).", "Together these used 33 vCPU-minutes."]}}